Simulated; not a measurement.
{"formula": "Ba3SnO", "space_group": "Imma", "property": "orbital make-up of the electronic states", "method": {"name": "r²SCAN+rVV10, with Löwdin's projections of the states", "program": "our DFT code", "known_error": "In our tests on 61 crystals, our DFT code and VASP agreed within 0.05 eV on a centre and 1 point on a share nine times in ten, but another choice of orbitals often changes a share by 10 to 60% of itself, and typically moves a centre by 0.1 eV, or by 0.3 for an early metal's d and 0.7 for a metal's p."}, "notes": ["Our DFT code projects the states on free atoms' orbitals, made orthogonal by Löwdin's method, and our own script averages over energy, so counts and shares are approximate.", "A shell's centre is the mean energy of the middle 80% of its filled states, over all its element's atoms, and its marks are the means around their 10% and 90% points. Its count includes its share of the bonds, so a formally empty shell has one too.", "What a shell has below the lowest energy that is counted, as in the 2s bands of N, O and F, is left out, so its count can be short.", "Energies are from the Fermi level, and states are counted down to −12 eV, or −17 for Ba 5p and Sn 5s. A shell may have gaps between its marks, so its centre is a mean and needn't be a level. Weight in a distant band can pull a mark far out, and the centre too.", "Densities of states are of both spins, and are converged to about 5%, except beside narrow peaks and in dips. Those at the Fermi level are averaged over about 0.1 eV, so beside a steep edge they take in its tail.", "The rest of the states lies in shells that aren't named, such as most elements' outer s, or in no orbital, as between the atoms. Most metals' empty p shells aren't projected on, so their neighbours' counts and shares take in part of that weight.", "The empty d shell of Ba is projected on for the shares, and not for the counts.", "The d shell of Ba is wide enough to take in part of the neighbours' states, so its weight at the Fermi level can be too high.", "These states are calculated without spin–orbit coupling, which would split Ba 5p and Sn 5p."], "caution": "The crystal's structure or ground state is in some doubt; see the notes after the results.", "structure": {"cell": {"a": 7.687, "b": 10.868, "c": 7.695}, "sites": [["Ba", "4e", 0, 0.25, 0.0229], ["Ba", "8g", 0.25, 0.5115, 0.25], ["Sn", "4e", 0, 0.25, 0.5002], ["O", "4a", 0, 0, 0]], "relaxed_in": "r²SCAN+rVV10", "starting_structure": "a calculated one from the Alexandria database"}, "values": {"filled_shells": {"Ba 5p": {"electrons_per_atom": 5.9, "centre_eV": -14.14, "lower_mark_eV": -14.7, "upper_mark_eV": -13.7}, "Sn 5s": {"electrons_per_atom": 1.7, "centre_eV": -6.46, "lower_mark_eV": -6.7, "upper_mark_eV": -6.4}, "Sn 5p": {"electrons_per_atom": 4.3, "centre_eV": -1.12, "lower_mark_eV": -1.8, "upper_mark_eV": -0.6}, "O 2p": {"electrons_per_atom": 5.3, "centre_eV": -3.87, "lower_mark_eV": -4.5, "upper_mark_eV": -3.3}}, "states_at_the_fermi_level_per_eV_per_atom": 0.021, "mean_states_per_eV_per_atom_in_ranges_from_the_fermi_level": {"−1.5 to 0 eV": 0.61, "−0.3 to 0 eV": 0.024, "0 to 0.3 eV": 0.08, "0 to 1.5 eV": 0.52}, "shares_at_the_fermi_level_percent": {"Ba 5d": 79, "Sn 5p": 16, "the rest": 5}, "states_at_the_fermi_level_per_eV_per_atom_of_its_element": {"Ba 5d": 0.028, "Sn 5s": 0.0, "Sn 5p": 0.017, "O 2p": 0.0}}, "ground_state": {"method": "r²SCAN+rVV10", "program": "our DFT code", "energy_above_hull_meV_per_atom": 0, "magnetic_order": "none"}, "notes_on_the_results": {"notes": ["Within 1.5 eV of the Fermi level the density of states, per eV and atom and averaged over about 0.1 eV, is highest (1.13) at −0.80 eV. It stays above half of that from −1.48 to −0.58 eV. Within 1.5 eV of the Fermi level it is lowest (0.012) at −0.05 eV.", "The remaining notes are on the crystal's structure and ground state.", "The ground state's bands, in r²SCAN+rVV10, touch or overlap only slightly, and that functional can close a real gap."]}, "run_times": {"this_property": ["Our DFT code, r²SCAN+rVV10 single point with density of states, 2 runs (10 atoms, 6×6×6 k-mesh, 11×11×11 k-mesh for the density of states): 29 to 36 s each on 16 vCPUs (AMD EPYC).", "Of these, the runs added for the analysis of the shells (methods run: r²SCAN+rVV10) used 7.7 vCPU-minutes.", "Of these, the runs added for the analysis of the Fermi level (methods run: r²SCAN+rVV10) used 9.6 vCPU-minutes.", "A calculation may also rest on runs that weren't added for it."]}}